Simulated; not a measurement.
{"formula": "AlO(OH)", "space_group": "Pmn2_1", "property": "relaxed structure and ground state", "method": {"name": "PBE", "program": "dft", "in_general": "The crystal is relaxed with density functional theory in a plane-wave PAW code, using PBE, a GGA functional, with spin. DFT starts from a learned potential's guess (PET-MAD or PET-OMat) where that lies near the starting structure, and from the starting structure too where the guess goes far. A few collinear magnetic orders are tried wherever a moment survives, and the relaxation keeps the starting symmetry unless such an order lowers it. All this is at 0 K, for perfectly ordered crystals, without zero-point energy, spin–orbit coupling, a Hubbard U or long-range dispersion forces."}, "structure": {"cell": {"a": 2.863, "b": 4.267, "c": 4.772}, "sites": [["Al", "2a", 0, 0.2231, 0], ["O", "2a", 0, 0.0018, 0.3422], ["O", "2a", 0, 0.5011, 0.6432], ["H", "2a", 0, 0.3062, 0.5159]], "relaxed_in": "PBE", "starting_structure": "a measured one from the Crystallography Open Database", "before_relaxation": {"space_group": "Pmn2_1", "cell": {"a": 2.832, "b": 4.224, "c": 4.712}, "sites": [["Al", "2a", 0, 0.2251, 0], ["O", "2a", 0, 0.0013, 0.344], ["O", "2a", 0, 0.5008, 0.647], ["H", "2a", 0, 0.3002, 0.5166]]}}, "values": {"volume_Å3_per_atom": 7.29, "density_g_per_cm3": 3.42, "formation_energy_eV_per_atom": -2.243, "band_gap_eV": 5.65, "least_direct_gap_eV": 5.65, "magnetic_order": "none"}, "measured": ["Measured at an unlisted temperature: a = 2.832 Å, b = 4.224 Å and c = 4.712 Å (Komatsu et al., Physics and Chemistry of Minerals 38, 727, 2011; COD 1544547). That crystal was made under high pressure. The relaxed volume is 3.4% larger. In the measured cell, the relaxed fractional coordinates put every atom within 0.03 Å of its measured place."], "notes_on_the_results": {"notes": ["Relaxed AlO(OH): space group Pmn2_1, 8 atoms in the primitive cell, 7.29 Å³ per atom, 3.42 g/cm³", "Neighbours: Al has 6 O at 1.88 to 2.08 Å [AlO₆ octahedron, uneven bonds, angles 84 to 99°]. O1 has 1 H at 1.54 Å on another atom and 3 Al (2 at 1.88 and 1 at 1.89 Å). O2 has 1 H at 1.03 Å and 3 Al (2 at 1.98 and 1 at 2.08 Å). H has 1 O at 1.03 Å, and faces 1 O at 1.54 Å (O–H···O 176°). The shortest Al–Al distance is 2.86 Å.", "Formation energy: −2.243 eV per atom, from fcc Al (space group Fm-3m), O₂ molecules and H₂ molecules.", "Magnetism: no moments survive from a start with parallel spins.", "Band gap (PBE): 5.65 eV, direct, at Γ."]}, "run_times": {"this_calculation": ["PBE single point, 2 runs (8 atoms): 5 s (144 k-points, spin-polarised) and 5 s (648 k-points) on 4 vCPUs (AMD EPYC).", "PBE relaxation (8 atoms, 144 k-points, 7 steps): 10 s on 4 vCPUs (AMD EPYC).", "PBE single point with band energies, 2 runs (8 atoms, 144 k-points): 4 s (bands at 16 k-points) and 7 s (bands at 176 k-points) on 4 vCPUs (AMD EPYC).", "Together these used 2.1 vCPU-minutes."]}}